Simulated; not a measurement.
{"material": "amorphous SiO₂/largely crystalline HfO₂ with an oxide layer of 50% Mg and 50% Rb", "family": "dipole layers between amorphous silica and largely crystalline hafnia", "design": {"dopant": "Rb", "codopant": "Mg", "share": 50}, "added_cations_1e14_per_cm2": {"Mg": 3.63, "Rb": 3.63}, "method": "Learned potentials made this structure. NEP89 quenched the two films, and PET-MAD relaxed them, and then, with every mass set to 25 u, melted the middle of the stack at 5000 K, held it at 3200 K for 4.5 ps, cooled it to 1400 K in 9 ps and then to 100 K, and relaxed it. r²SCAN at 500 eV (PAW, Γ point, dipole correction) then relaxed it for up to 12 steps, towards 0.12 eV/Å. Atoms tagged 0 stayed where the potentials put them, and those tagged 2 moved as one body. The undoped stacks' and crystalline oxides' values were calculated beforehand in the DFT code, with the same PAW files. A threshold shift is the vacuum step of a blank, which is the same stack with a layer of HfO₂, less this stack's.", "check_against_measurements": "This method missed its check: for six elements, differences between mean shifts were 0.32 V off, where 0.25 was allowed and predicting no change gives 0.44. That supports a large change's direction, and not its size. The other quantities are unchecked. No measured shift was compared for Rb.", "limits": "There is no silicon channel, gate metal or fixed charge, and the layer was put at the interface by hand. The potentials have no explicit long-range electrostatics. PET-MAD's energies favour large dipoles more than r²SCAN's do, so it probably exaggerates differences between layers. The slab's free faces can set its gap. The melt's height is fixed by an assumed volume for each oxide, which the added thickness mostly repeats.", "note": "This is one small glass. Its step scatters from glass to glass by 0.6 to 1.2 V, depending on the layer, so only the mean of many is a prediction. A state's shares are as the DFT code divides it among the atoms, and another division would give other shares.", "zero_of_the_shifts": "The blank only adds HfO₂ to HfO₂, which should shift nothing, yet its vacuum step lies 0.26 ± 0.05 V from that of the stack with no layer, for an unknown cause. So the zero of these shifts is unsure by about that much, and those from the blank were mostly more negative than the measured ones.", "threshold_shift_of_all_cells_V": {"mean": -1.329, "standard_error": 0.092, "cells": 126, "mean_from_the_stack_with_no_layer": -1.071}, "r2SCAN": {"vacuum_step_hafnia_less_silica_eV": -1.808, "slab_gap_eV": 3.805, "highest_filled_state_shares": {"O": 0.94, "Si": 0.05, "Hf": 0.0, "Mg": 0.01, "Rb": 0.0}, "lowest_empty_state_shares": {"O": 0.39, "Si": 0.0, "Hf": 0.61, "Mg": 0.0, "Rb": 0.0}, "threshold_shift_V": 0.283, "largest_force_left_eV_per_angstrom": 0.063, "dopants": {"Mg": {"effective_coordination_number": 3.71, "oxygen_bond_angstrom": 1.983, "share_of_its_oxygens_on_Si": 0.64, "share_of_its_oxygens_on_Hf": 0.36}, "Rb": {"effective_coordination_number": 6.73, "oxygen_bond_angstrom": 3.019, "share_of_its_oxygens_on_Si": 0.62, "share_of_its_oxygens_on_Hf": 0.42}}, "Si_O_Si_bridges": 43, "oxygens_on_one_Si": 10, "O_O_bonds": 0}, "structure_from_the_learned_potentials": {"cell_angstrom": [10.5, 10.5, 29.0], "elements": "O Si Si O O O Si O O O O Si O Si Si O Si Si O O O Si Si O O O O O O O O O Si O O O Si Si O O O Si O O O O Si O Si O Si O O O O Si O O Si Si O O Si Si O O Si O Si O O O Hf O O Hf O O Hf O O O Hf Hf Hf O O Hf O O Hf O O Hf O O O Hf O O O O O O Hf Hf O O O O O O O O O O O Hf Hf O O O O O O Hf Hf O O Hf O O Hf Hf Hf O O O O Hf O Hf Hf Hf Mg Mg O O Rb O Mg Rb Rb O O O Rb Mg", "tags": "11011110011110101111101110110111100101000000001100000110011111001001000012212211222112212211122211111112211121121222122111212212221122222111122111111111111111", "positions_angstrom": [[1.445, 2.408, 9.598], [1.448, 7.798, 9.393], [0.545, 3.571, 8.981], [2.314, 0.648, 11.349], [10.331, 4.461, 10.13], [9.912, 1.877, 14.056], [6.138, 5.104, 11.943], [4.433, 6.752, 5.394], [5.133, 9.379, 5.89], [8.83, 9.016, 10.654], [4.813, 5.477, 9.58], [10.051, 6.011, 10.405], [9.324, 9.568, 15.062], [8.955, 9.348, 7.03], [3.885, 0.307, 11.783], [5.259, 4.156, 5.45], [1.355, 7.635, 12.182], [10.099, 8.271, 14.581], [1.433, 8.536, 10.82], [4.928, 0.705, 10.583], [9.066, 7.125, 13.948], [8.358, 6.497, 8.284], [4.368, 7.701, 12.691], [7.692, 5.315, 12.569], [5.205, 4.186, 12.86], [4.256, 7.725, 7.831], [8.481, 6.374, 9.983], [0.24, 6.446, 11.799], [6.817, 6.023, 8.208], [4.221, 1.15, 13.105], [0.756, 8.479, 13.415], [0.388, 7.573, 15.829], [5.975, 10.423, 9.577], [9.848, 2.943, 8.006], [9.446, 10.3, 8.244], [4.109, 9.189, 12.041], [4.066, 5.213, 5.828], [1.032, 1.55, 10.931], [5.896, 3.523, 7.86], [5.955, 1.586, 5.934], [10.474, 4.151, 5.717], [6.244, 3.152, 6.314], [1.408, 8.662, 8.067], [2.59, 8.597, 5.826], [10.284, 9.016, 6.105], [8.441, 7.936, 7.604], [8.644, 5.562, 13.859], [10.131, 0.795, 10.597], [6.064, 0.06, 6.548], [7.864, 3.404, 6.128], [1.165, 8.214, 6.534], [2.559, 4.74, 5.38], [1.379, 4.453, 7.883], [7.487, 0.631, 9.821], [5.598, 6.738, 11.866], [1.242, 4.994, 6.332], [0.971, 6.608, 6.363], [2.607, 6.688, 9.515], [0.357, 3.042, 13.549], [8.983, 10.375, 9.845], [6.046, 8.879, 9.867], [6.646, 4.368, 10.479], [9.262, 3.897, 6.792], [3.867, 6.323, 8.621], [2.832, 7.011, 12.527], [5.434, 0.229, 8.048], [4.122, 8.143, 6.233], [0.142, 6.877, 9.187], [6.134, 4.733, 8.921], [9.126, 5.378, 7.434], [7.634, 10.082, 6.391], [3.843, 5.244, 7.427], [3.952, 2.369, 18.079], [5.559, 7.585, 21.803], [5.558, 10.308, 21.61], [0.328, 2.164, 18.443], [9.058, 7.584, 21.802], [7.31, 5.098, 23.565], [0.46, 7.28, 17.767], [3.827, 3.764, 19.591], [9.061, 10.308, 21.61], [0.308, 2.658, 23.615], [9.058, 3.805, 23.191], [9.225, 5.033, 19.499], [7.23, 1.947, 18.005], [3.808, 5.099, 23.565], [9.056, 2.334, 21.802], [3.712, 7.572, 18.463], [3.808, 7.907, 23.617], [7.308, 2.657, 23.62], [8.855, 10.014, 19.507], [1.992, 3.471, 17.926], [8.714, 3.408, 18.343], [9.06, 9.054, 23.193], [0.309, 7.907, 23.616], [0.309, 10.349, 23.567], [7.824, 2.342, 16.092], [2.08, 4.827, 19.465], [0.031, 2.627, 16.461], [9.646, 5.608, 17.537], [7.37, 5.788, 19.857], [3.852, 2.661, 16.063], [0.696, 2.737, 11.996], [0.307, 5.099, 23.565], [2.059, 3.804, 23.191], [8.999, 3.965, 16.309], [3.757, 6.232, 20.033], [3.799, 8.936, 19.993], [7.308, 10.347, 23.567], [5.496, 0.935, 17.822], [5.098, 6.194, 17.849], [9.06, 5.058, 21.607], [1.97, 8.711, 18.153], [2.059, 10.307, 21.61], [5.559, 5.059, 21.609], [5.559, 2.334, 21.804], [7.293, 1.083, 19.901], [5.559, 3.805, 23.192], [7.308, 6.47, 22.091], [4.801, 7.771, 14.203], [0.32, 3.651, 19.807], [0.352, 6.249, 19.879], [2.059, 2.333, 21.802], [9.814, 8.551, 18.696], [3.809, 2.658, 23.618], [3.808, 1.218, 22.093], [5.48, 5.066, 19.391], [7.309, 7.906, 23.619], [2.058, 5.058, 21.608], [2.059, 9.054, 23.192], [1.843, 3.312, 14.204], [3.818, 1.007, 19.855], [0.308, 6.469, 22.09], [5.559, 9.055, 23.193], [0.307, 1.219, 22.092], [2.058, 7.585, 21.8], [3.808, 10.348, 23.568], [0.34, 0.698, 19.931], [2.196, 6.161, 17.901], [2.217, 10.219, 19.486], [4.916, 8.941, 17.729], [7.308, 1.219, 22.093], [3.808, 6.47, 22.091], [5.477, 10.017, 19.374], [7.28, 7.888, 10.835], [1.929, 2.858, 16.051], [2.07, 1.042, 17.927], [5.906, 3.444, 18.255], [6.99, 7.761, 16.312], [7.178, 9.012, 19.412], [3.943, 2.888, 13.842], [7.341, 1.874, 12.411], [3.566, 5.703, 15.323], [9.097, 0.786, 17.892], [7.863, 5.193, 15.228], [9.925, 4.465, 13.963], [3.706, 10.05, 15.42], [9.348, 0.927, 15.632]]}, "structure_after_r2SCAN": {"cell_angstrom": [10.5, 10.5, 29.0], "elements": "O Si Si O O O Si O O O O Si O Si Si O Si Si O O O Si Si O O O O O O O O O Si O O O Si Si O O O Si O O O O Si O Si O Si O O O O Si O O Si Si O O Si Si O O Si O Si O O O Hf O O Hf O O Hf O O O Hf Hf Hf O O Hf O O Hf O O Hf O O O Hf O O O O O O Hf Hf O O O O O O O O O O O Hf Hf O O O O O O Hf Hf O O Hf O O Hf Hf Hf O O O O Hf O Hf Hf Hf Mg Mg O O Rb O Mg Rb Rb O O O Rb Mg", "tags": "11011110011110101111101110110111100101000000001100000110011111001001000012212211222112212211122211111112211121121222122111212212221122222111122111111111111111", "positions_angstrom": [[1.467, 2.385, 9.531], [1.444, 7.778, 9.375], [0.545, 3.571, 8.981], [2.36, 0.565, 11.237], [10.319, 4.425, 10.143], [10.042, 1.769, 13.966], [6.198, 5.045, 11.918], [4.433, 6.752, 5.394], [5.133, 9.379, 5.89], [8.863, 9.012, 10.658], [4.819, 5.481, 9.581], [10.063, 5.983, 10.39], [9.457, 9.353, 15.039], [8.955, 9.348, 7.03], [3.913, 0.225, 11.722], [5.259, 4.156, 5.45], [1.436, 7.545, 12.134], [10.221, 8.056, 14.551], [1.452, 8.501, 10.812], [4.977, 0.667, 10.572], [9.153, 6.95, 13.921], [8.358, 6.497, 8.284], [4.437, 7.623, 12.613], [7.756, 5.18, 12.553], [5.252, 4.138, 12.837], [4.256, 7.725, 7.831], [8.494, 6.36, 9.988], [0.304, 6.382, 11.766], [6.817, 6.023, 8.208], [4.216, 1.036, 13.064], [0.876, 8.34, 13.414], [0.507, 7.302, 15.757], [6.009, 10.398, 9.552], [9.848, 2.943, 8.006], [9.446, 10.3, 8.244], [4.151, 9.107, 11.971], [4.066, 5.213, 5.828], [1.092, 1.499, 10.849], [5.896, 3.523, 7.86], [5.955, 1.586, 5.934], [10.474, 4.151, 5.717], [6.244, 3.152, 6.314], [1.408, 8.662, 8.067], [2.59, 8.597, 5.826], [10.284, 9.016, 6.105], [8.441, 7.936, 7.604], [8.735, 5.388, 13.826], [10.151, 0.795, 10.576], [6.064, 0.06, 6.548], [7.864, 3.404, 6.128], [1.165, 8.214, 6.534], [2.559, 4.74, 5.38], [1.379, 4.453, 7.883], [7.508, 0.612, 9.802], [5.698, 6.683, 11.825], [1.242, 4.994, 6.332], [0.971, 6.608, 6.363], [2.593, 6.66, 9.496], [0.489, 2.946, 13.475], [9.005, 10.363, 9.836], [6.09, 8.851, 9.832], [6.669, 4.329, 10.451], [9.262, 3.897, 6.792], [3.867, 6.323, 8.621], [2.918, 6.912, 12.432], [5.434, 0.229, 8.048], [4.122, 8.143, 6.233], [0.14, 6.854, 9.17], [6.134, 4.733, 8.921], [9.126, 5.378, 7.434], [7.634, 10.082, 6.391], [3.843, 5.244, 7.427], [4.134, 2.039, 17.967], [5.743, 7.182, 21.679], [5.742, 9.905, 21.486], [0.504, 1.803, 18.332], [9.242, 7.181, 21.678], [7.494, 4.696, 23.44], [0.638, 6.931, 17.676], [4.009, 3.418, 19.474], [9.245, 9.905, 21.486], [0.492, 2.255, 23.49], [9.243, 3.403, 23.067], [9.395, 4.678, 19.376], [7.4, 1.602, 17.88], [3.992, 4.696, 23.44], [9.241, 1.931, 21.678], [3.889, 7.218, 18.343], [3.992, 7.504, 23.492], [7.492, 2.254, 23.496], [9.033, 9.671, 19.38], [2.16, 3.098, 17.862], [8.834, 3.093, 18.227], [9.244, 8.652, 23.069], [0.493, 7.504, 23.492], [0.494, 9.946, 23.443], [7.97, 2.035, 15.978], [2.252, 4.472, 19.354], [0.196, 2.337, 16.371], [9.845, 5.262, 17.426], [7.546, 5.434, 19.754], [3.994, 2.415, 15.969], [0.84, 2.687, 11.931], [0.492, 4.696, 23.44], [2.243, 3.402, 23.067], [9.136, 3.661, 16.198], [3.933, 5.868, 19.908], [3.992, 8.571, 19.876], [7.492, 9.945, 23.443], [5.663, 0.599, 17.685], [5.288, 5.851, 17.728], [9.244, 4.656, 21.483], [2.15, 8.345, 18.043], [2.244, 9.904, 21.486], [5.743, 4.656, 21.484], [5.743, 1.931, 21.68], [7.457, 0.713, 19.778], [5.743, 3.402, 23.067], [7.492, 6.067, 21.967], [4.872, 7.677, 14.123], [0.472, 3.287, 19.691], [0.545, 5.881, 19.762], [2.243, 1.93, 21.678], [10.04, 8.208, 18.653], [3.993, 2.255, 23.493], [3.992, 0.816, 21.968], [5.663, 4.72, 19.262], [7.493, 7.504, 23.494], [2.242, 4.656, 21.484], [2.243, 8.652, 23.068], [1.959, 3.228, 14.155], [3.991, 0.643, 19.73], [0.492, 6.066, 21.966], [5.744, 8.652, 23.069], [0.491, 0.816, 21.967], [2.242, 7.182, 21.676], [3.993, 9.946, 23.444], [0.526, 0.337, 19.818], [2.37, 5.796, 17.771], [2.393, 9.855, 19.358], [5.046, 8.62, 17.591], [7.492, 0.816, 21.969], [3.992, 6.067, 21.966], [5.652, 9.667, 19.232], [7.322, 7.872, 10.816], [2.081, 2.663, 15.965], [2.234, 0.671, 17.805], [6.079, 3.093, 18.152], [7.128, 7.54, 16.212], [7.36, 8.672, 19.194], [4.038, 2.774, 13.781], [7.469, 1.89, 12.312], [3.696, 5.567, 15.174], [9.283, 0.471, 17.788], [7.986, 4.949, 15.19], [10.04, 4.333, 13.88], [3.807, 9.878, 15.337], [9.512, 0.708, 15.499]]}, "run_times": ["melt and quench of 2 cells with the learned potential PET-MAD, 64 runs (158 atoms): 4,064 to 5,571 s each on 4 vCPUs (AMD EPYC).", "r²SCAN relaxation, 126 runs (158 atoms): 115 to 1,168 s each on 16 vCPUs (AMD EPYC, Intel Xeon).", "HSE06 single point, 4 runs (158 atoms): 514 to 966 s each on 16 vCPUs (AMD EPYC, Intel Xeon)."]}